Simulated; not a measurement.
{"formula": "La9Sn3N2", "space_group": "P-3m1", "property": "plasma frequency and Fermi velocity", "method": {"name": "r²SCAN", "program": "The DFT code and BoltzTraP2 26.3.1", "known_error": "In our tests on 28 metals, its plasma frequencies missed the measured ones by 13% in the median and were mostly too high, most of all in the magnets Fe and FeSn, at 1.7 and 2.6 times the measured."}, "notes": ["BoltzTraP2 interpolated the bands from 1117 irreducible k-points. The sums over the Fermi surface are at 300 K, without spin–orbit coupling. The plasma frequency is Drude's, unscreened. All electrons are taken to have one mean free path λ, which isn't calculated. Correlations that make electrons heavier are left out.", "These are the figures of the magnetic order that is given, and can change much with that order.", "The remaining notes are on the crystal's structure and ground state.", "r²SCAN can give a metal moments that are too large, or that the real one lacks, and can choose the wrong order."], "values": {"plasma_frequency_eV": 2.57, "rms_fermi_velocity_1e5_m_per_s": 3.02, "resistivity_times_mean_free_path_1e-16_ohm_m2": 24.3, "lowest_plasma_frequency_eV": 2.32, "highest_plasma_frequency_eV": 2.7, "resistivity_times_mean_free_path_along_best_axis_1e-16_ohm_m2": 22.1, "resistivity_times_mean_free_path_along_worst_axis_1e-16_ohm_m2": 30.3, "spin_polarisation_of_current_percent": -22}, "structure": {"cell": {"a": 7.23, "c": 8.835}, "sites": [["La", "3e", 0.5, 0, 0], ["La", "6i", 0.1714, 0.8286, 0.331], ["Sn", "1a", 0, 0, 0], ["Sn", "2d", "1/3", "2/3", 0.6656], ["N", "2d", "1/3", "2/3", 0.1678]], "relaxed_in": "r²SCAN", "starting_structure": "a calculated one from the Alexandria database"}, "ground_state": {"method": "r²SCAN", "program": "dft", "energy_above_hull_meV_per_atom": 46, "magnetic_order": "ferromagnetic"}, "notes_on_the_results": {"notes": ["The plasma frequency is 2.70 eV in the ab plane and 2.32 along c, with a root mean square of 2.57.", "The resistivity times λ is 22.1 × 10⁻¹⁶ Ω m² in the ab plane and 30.3 along c, with a harmonic mean of 24.3.", "The mean plasma frequency is 1.61 eV for the majority spin and 2.01 eV for the minority spin, which add in squares. In these sums the two spins have 0.43 and 0.37 states per eV and atom, with root-mean-square velocities of 2.57 and 3.47 × 10⁵ m/s. With one relaxation time, the current's spin polarisation is 22%, in favour of the minority spin."]}, "run_times": {"this_property": ["r²SCAN single point with band energies, 16 runs (14 atoms, 288 k-points, spin-polarised): from 37 s (bands at 31 k-points) to 1.9 min (bands at 559 k-points) on 16 vCPUs (AMD EPYC), summing to 22 min.", "BoltzTraP2, band interpolation and Boltzmann transport, 5 runs (14 atoms): from 3 s (21 bands, 62 irreducible k-points) to 17 s (22 bands, 1,117 irreducible k-points) on 4 vCPUs (AMD EPYC), summing to 33 s.", "Together these used 5.9 vCPU-hours."]}}